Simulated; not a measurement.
{"series": "A molecule breaks one of a surface atom's bonds (the etchant: Br₂; the proton's relay: none; the surface: Si(100)-(2×1), with one H on each dimer atom; the site: 1; the atom's end groups: Br; the atom's bonds to the solid: 3; the kind of bond: one to the solid)", "what_changes": "the bond", "about": "These values are gathered from the members' own records, and the series may have further members that aren't given here. A pair of members is compared in the methods that have both. The methods disagree on it if two put it in opposite orders, each by more than any stated margin, and it's otherwise too close to tell if one is within that margin. Signs are counted likewise. A percentage is null where the mean size is within the margin. Agreement between methods doesn't show that they're right.", "quantities": [{"quantity": "the adsorption energy, in eV", "methods_and_checks": [{"for": ["to *Si (a back bond)"], "about": "Plane-wave PAW DFT on slabs in VASP 6.6.1, with no zero-point terms. A learned potential proposed the structures, r²SCAN+rVV10 converged them, and any other method is a single point on those. Where 17 saddles from the same search were set against experiments, mostly for small molecules on silicon and metals, r²SCAN+rVV10's energy from the gas was off by 0.38 eV on average (70% of their mean size), and too low in 16. Against seven measured activation energies of eliminations from silanes, halodisilanes and germanes in the gas, r²SCAN+rVV10 with zero-point terms was off by 0.18 eV on average (8%), and missed our mark on the changes between like reactions (0.28 eV off, or about 100% of their mean size). On those molecules ωB97M-V (7%) and CCSD(T) (5%) met our marks. The highest step of one atom's removal didn't predict the measured activation energies of eight whole etches of Si and SiO₂, and missed our mark. Three of those, all by halogens or their atoms, had a stage for which no path to a stable product was found, and the other five were off by 0.8 eV on average (about 80%). These checks, and any counts of repeated searches, are from calculations in our DFT code, another code. The quickest 26 of 28 steps that were searched afresh in both codes had the same sort of outcome, though in one a search found only a part of the path. Their r²SCAN+rVV10 barriers and other energies differed by a mean 0.018 eV (under 2%), and by at most 0.05 eV but for two reaction energies (0.13 and 0.28 eV), whose searches probably found different products. The other 2 weren't compared. RPBE has no dispersion term, so can put a state that dispersion binds, as it does a large adsorbed molecule, far too high. The methods' agreement is therefore also counted without it."}, {"for": ["to *SiH (a dimer bond)"], "about": "Plane-wave PAW DFT on slabs in VASP 6.6.1, with no zero-point terms. A learned potential proposed the structures, r²SCAN+rVV10 converged them, and any other method is a single point on those. Where 17 saddles from the same search were set against experiments, mostly for small molecules on silicon and metals, r²SCAN+rVV10's energy from the gas was off by 0.38 eV on average (70% of their mean size), and too low in 16. Against seven measured activation energies of eliminations from silanes, halodisilanes and germanes in the gas, r²SCAN+rVV10 with zero-point terms was off by 0.18 eV on average (8%), and missed our mark on the changes between like reactions (0.28 eV off, or about 100% of their mean size). On those molecules ωB97M-V (7%) and CCSD(T) (5%) met our marks. The highest step of one atom's removal didn't predict the measured activation energies of eight whole etches of Si and SiO₂, and missed our mark. Three of those, all by halogens or their atoms, had a stage for which no path to a stable product was found, and the other five were off by 0.8 eV on average (about 80%). These checks, and any counts of repeated searches, are from calculations in our DFT code, another code. The quickest 26 of 28 steps that were searched afresh in both codes had the same sort of outcome, though in one a search found only a part of the path. Their r²SCAN+rVV10 barriers and other energies differed by a mean 0.018 eV (under 2%), and by at most 0.05 eV but for two reaction energies (0.13 and 0.28 eV), whose searches probably found different products. The other 2 weren't compared. RPBE has no dispersion term, so can put a state that dispersion binds, as it does a large adsorbed molecule, far too high. The methods' agreement is therefore also counted without it. A value “on a cluster” is a hybrid's on the slab, corrected to the named method on a cluster that is cut from it, and so isn't independent of that hybrid's."}], "members": [{"member": "to *Si (a back bond)", "note": "Its own record lists a doubt. A search for the etchant's first reaction there has a record of its own.", "r²SCAN+rVV10": -0.37, "HSE06-D3(BJ)": -0.44, "rev-vdW-DF2": -0.42, "RPBE": 0.09}, {"member": "to *SiH (a dimer bond)", "note": "Its own record lists a doubt. A search for the etchant's first reaction there has a record of its own.", "r²SCAN+rVV10": -0.37, "HSE06-D3(BJ)": -0.44, "rev-vdW-DF2": -0.43, "RPBE": 0.09, "ωB97M-V on a cluster": -0.41}], "agreement": {"margin": 0.03, "all methods but RPBE and ωB97M-V on a cluster": {"on_each_member's_sign": {"agree": 2, "disagree": 0}, "on_each_pair's_order": {"agree": 0, "disagree": 0, "too_close_to_tell": 1}}, "all methods": {"on_each_member's_sign": {"agree": 0, "disagree": 2}, "on_each_pair's_order": {"agree": 0, "disagree": 0, "too_close_to_tell": 1}}, "HSE06-D3(BJ) against r²SCAN+rVV10": {"on_each_member's_sign": {"agree": 2, "disagree": 0}, "on_each_pair's_order": {"agree": 0, "disagree": 0, "too_close_to_tell": 1}, "mean_difference": -0.07, "mean_absolute_difference_as_percent_of_the_mean_size": 18.9, "mean_absolute_difference_in_changes_between_members_as_percent_of_their_mean_size": null}, "rev-vdW-DF2 against r²SCAN+rVV10": {"on_each_member's_sign": {"agree": 2, "disagree": 0}, "on_each_pair's_order": {"agree": 0, "disagree": 0, "too_close_to_tell": 1}, "mean_difference": -0.055, "mean_absolute_difference_as_percent_of_the_mean_size": 14.9, "mean_absolute_difference_in_changes_between_members_as_percent_of_their_mean_size": null}, "RPBE against r²SCAN+rVV10": {"on_each_member's_sign": {"agree": 0, "disagree": 2}, "on_each_pair's_order": {"agree": 0, "disagree": 0, "too_close_to_tell": 1}, "mean_difference": 0.46, "mean_absolute_difference_as_percent_of_the_mean_size": 124.3, "mean_absolute_difference_in_changes_between_members_as_percent_of_their_mean_size": null}}}, {"quantity": "the reaction energy, in eV", "methods_and_checks": [{"for": ["to *Si (a back bond)"], "about": "Plane-wave PAW DFT on slabs in VASP 6.6.1, with no zero-point terms. A learned potential proposed the structures, r²SCAN+rVV10 converged them, and any other method is a single point on those. Where 17 saddles from the same search were set against experiments, mostly for small molecules on silicon and metals, r²SCAN+rVV10's energy from the gas was off by 0.38 eV on average (70% of their mean size), and too low in 16. Against seven measured activation energies of eliminations from silanes, halodisilanes and germanes in the gas, r²SCAN+rVV10 with zero-point terms was off by 0.18 eV on average (8%), and missed our mark on the changes between like reactions (0.28 eV off, or about 100% of their mean size). On those molecules ωB97M-V (7%) and CCSD(T) (5%) met our marks. The highest step of one atom's removal didn't predict the measured activation energies of eight whole etches of Si and SiO₂, and missed our mark. Three of those, all by halogens or their atoms, had a stage for which no path to a stable product was found, and the other five were off by 0.8 eV on average (about 80%). These checks, and any counts of repeated searches, are from calculations in our DFT code, another code. The quickest 26 of 28 steps that were searched afresh in both codes had the same sort of outcome, though in one a search found only a part of the path. Their r²SCAN+rVV10 barriers and other energies differed by a mean 0.018 eV (under 2%), and by at most 0.05 eV but for two reaction energies (0.13 and 0.28 eV), whose searches probably found different products. The other 2 weren't compared. RPBE has no dispersion term, so can put a state that dispersion binds, as it does a large adsorbed molecule, far too high. The methods' agreement is therefore also counted without it."}, {"for": ["to *SiH (a dimer bond)"], "about": "Plane-wave PAW DFT on slabs in VASP 6.6.1, with no zero-point terms. A learned potential proposed the structures, r²SCAN+rVV10 converged them, and any other method is a single point on those. Where 17 saddles from the same search were set against experiments, mostly for small molecules on silicon and metals, r²SCAN+rVV10's energy from the gas was off by 0.38 eV on average (70% of their mean size), and too low in 16. Against seven measured activation energies of eliminations from silanes, halodisilanes and germanes in the gas, r²SCAN+rVV10 with zero-point terms was off by 0.18 eV on average (8%), and missed our mark on the changes between like reactions (0.28 eV off, or about 100% of their mean size). On those molecules ωB97M-V (7%) and CCSD(T) (5%) met our marks. The highest step of one atom's removal didn't predict the measured activation energies of eight whole etches of Si and SiO₂, and missed our mark. Three of those, all by halogens or their atoms, had a stage for which no path to a stable product was found, and the other five were off by 0.8 eV on average (about 80%). These checks, and any counts of repeated searches, are from calculations in our DFT code, another code. The quickest 26 of 28 steps that were searched afresh in both codes had the same sort of outcome, though in one a search found only a part of the path. Their r²SCAN+rVV10 barriers and other energies differed by a mean 0.018 eV (under 2%), and by at most 0.05 eV but for two reaction energies (0.13 and 0.28 eV), whose searches probably found different products. The other 2 weren't compared. RPBE has no dispersion term, so can put a state that dispersion binds, as it does a large adsorbed molecule, far too high. The methods' agreement is therefore also counted without it. A value “on a cluster” is a hybrid's on the slab, corrected to the named method on a cluster that is cut from it, and so isn't independent of that hybrid's."}], "members": [{"member": "to *Si (a back bond)", "note": "Its own record lists a doubt. A search for the etchant's first reaction there has a record of its own.", "r²SCAN+rVV10": -0.86, "HSE06-D3(BJ)": -0.92, "rev-vdW-DF2": -0.88, "RPBE": 0.27}, {"member": "to *SiH (a dimer bond)", "note": "Its own record lists a doubt. A search for the etchant's first reaction there has a record of its own.", "r²SCAN+rVV10": -2.39, "HSE06-D3(BJ)": -2.54, "rev-vdW-DF2": -2.23, "RPBE": -1.16, "ωB97M-V on a cluster": -2.61}], "agreement": {"margin": 0.03, "all methods but RPBE and ωB97M-V on a cluster": {"on_each_member's_sign": {"agree": 2, "disagree": 0}, "on_each_pair's_order": {"agree": 1, "disagree": 0}}, "all methods": {"on_each_member's_sign": {"agree": 1, "disagree": 1}, "on_each_pair's_order": {"agree": 1, "disagree": 0}}, "HSE06-D3(BJ) against r²SCAN+rVV10": {"on_each_member's_sign": {"agree": 2, "disagree": 0}, "on_each_pair's_order": {"agree": 1, "disagree": 0}, "mean_difference": -0.105, "mean_absolute_difference_as_percent_of_the_mean_size": 6.5, "mean_absolute_difference_in_changes_between_members_as_percent_of_their_mean_size": 5.9}, "rev-vdW-DF2 against r²SCAN+rVV10": {"on_each_member's_sign": {"agree": 2, "disagree": 0}, "on_each_pair's_order": {"agree": 1, "disagree": 0}, "mean_difference": 0.07, "mean_absolute_difference_as_percent_of_the_mean_size": 5.5, "mean_absolute_difference_in_changes_between_members_as_percent_of_their_mean_size": 11.8}, "RPBE against r²SCAN+rVV10": {"on_each_member's_sign": {"agree": 1, "disagree": 1}, "on_each_pair's_order": {"agree": 1, "disagree": 0}, "mean_difference": 1.18, "mean_absolute_difference_as_percent_of_the_mean_size": 72.6, "mean_absolute_difference_in_changes_between_members_as_percent_of_their_mean_size": 6.5}}}]}